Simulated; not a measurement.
{"formula": "ZnWO4", "space_group": "P2/c", "property": "an insulator's optical gap, which is its quasiparticle gap less the exciton's binding", "method": {"name": "G₀W₀ with the Bethe–Salpeter equation, starting from the crystal as relaxed in r²SCAN", "program": "dft", "as_run": ["Optical gap by G₀W₀ and the Bethe–Salpeter equation, in the DFT code, from r²SCAN's states on its structure from r²SCAN. Spin–orbit coupling, phonons and the ions' screening are left out. G₀W₀'s gap includes the effect of the self-energy's off-diagonal terms."], "by_quantity": ["optical gap: G₀W₀ and the Bethe–Salpeter equation, for the lowest exciton, which may be dark or indirect"], "in_general": "The lowest singlet exciton's binding energy is taken off G₀W₀'s gap from r²SCAN. Spin–orbit coupling, phonons and the ions' screening are left out. The result missed 45 measured optical gaps above 3 eV by 0.4 eV on average, against HSE06's 0.8. It averaged 0.3 eV too low above 5 eV. Those tests extrapolated the basis, where this calculation takes the DFT code's correction for it, and their errors needn't hold where compact d or f levels form a band edge. None of these tests had the self-energy's off-diagonal terms. The DFT code calculates the quasiparticle levels and solves the equation. Our own scripts extrapolate both in k-points, apply the DFT code's correction for the incomplete basis and the effect of its off-diagonal terms, subtract the binding from the gap, and use the Wannier–Mott formula for an exciton that is too wide.", "caveats": ["No parameter was fitted to measurement, but r²SCAN is G₀W₀'s usual start here because it came nearest to measured gaps in tests, which may have included this crystal."]}, "caution": "Some of these results are doubtful; see the notes after them.", "values": {"optical_gap_by_G₀W₀_and_the_Bethe–Salpeter_equation_in_eV": 4.17, "energy_of_the_lowest_direct_exciton_by_G₀W₀_and_the_Bethe–Salpeter_equation_in_eV": 4.17, "excess_of_the_least_direct_gap_over_the_band_gap_by_G₀W₀_before_the_exciton_in_eV": 0, "binding_energy_of_the_exciton_that_the_optical_gap_counts_in_eV": 0.46, "band_gap_by_G₀W₀_before_the_exciton_in_eV": 4.63, "is_found_to_have_a_dark_or_weak_lowest_exciton_with_no_bright_line_within_0.4_eV_(counted_as_no_if_its_brightness_isn't_calculated)": false}, "structure": {"cell": {"a": 4.675, "b": 5.725, "c": 4.912, "beta": 90.57}, "sites": [["Zn", "2e", 0, 0.1797, 0.25], ["W", "2f", 0.5, 0.683, 0.25], ["O", "4g", 0.2438, 0.124, 0.5969], ["O", "4g", 0.2832, 0.394, 0.0635]], "relaxed_in": "r²SCAN", "starting_structure": "a measured one from the Crystallography Open Database"}, "notes_on_the_results": {"notes": ["Optical gap by G₀W₀ and the Bethe–Salpeter equation, in the DFT code, from r²SCAN's states on its structure from r²SCAN. Spin–orbit coupling, phonons and the ions' screening are left out. G₀W₀'s gap includes the effect of the self-energy's off-diagonal terms.", "Band gap by G₀W₀: 4.63 eV, direct, at the zone-boundary point k = (0, 0.5, 0). Other k-points, in another valley or along a flat band, lie so near an edge in energy that whether the gap is direct is too close to tell. Taken at face value, the valence band is about as high at a point near k = (0.33, 0, −0.17) as at the zone-boundary point k = (0, 0.5, 0). In r²SCAN the valence-band top is at a point near k = (0.01, 0.17, 0.28), where G₀W₀'s band is too near its own top to tell which is higher. Here k is in the reciprocal axes of the conventional cell. The band gap includes +0.14 eV from the DFT code's correction for its incomplete basis, and −0.03 eV from the self-energy's off-diagonal terms, which let the bands mix. The exciton's binding energy is calculated without either.", "On r²SCAN's bands, all moved by one shift, the equation binds the lowest singlet exciton by 0.52 eV below the least direct gap, with an electronic permittivity of 4.59 in the random-phase approximation, after numerical corrections to the 0.52 and 0.51 eV that meshes of 100 and 160 k-points give. On G₀W₀'s own levels, by a run on a coarse mesh, that becomes 0.46 eV.", "The lowest singlet is bright.", "Optical gap: 4.17 eV, with a numerical error of about 0.26 eV. That error's share from the basis isn't measured for this crystal, but is taken as 40% of G₀W₀'s correction for it, and at least 0.25 eV.", "Where r²SCAN mixes Zn's filled 3d levels into the valence top, the off-diagonal terms can undo part of that and raise the top, though no second code has checked by how much. Any remark on the bands' order is for the states before they mix.", "The compact d levels of Zn converge very slowly with the basis in GW, so where they form a band edge, the gap rests on the DFT code's correction for that basis, and may be off by a few tenths of an eV. But its accuracy isn't established for Zn, where the error may be larger. Spin–orbit coupling changes r²SCAN's gap by under 0.02 eV, which isn't included.", "The self-energy's off-diagonal terms, which G₀W₀ usually leaves out, are included here."], "on_the_method": {"caveats": ["The compact d levels of Zn converge very slowly with the basis in GW, so where they form a band edge, the gap rests on the DFT code's correction for that basis, and may be off by a few tenths of an eV. But its accuracy isn't established for Zn, where the error may be larger.", "The self-energy's off-diagonal terms, which G₀W₀ usually leaves out, are included here."], "uncertainty_of_the_calculation": {"optical gap": "0.26 eV"}}}, "run_times": {"this_calculation": ["G₀W₀@r²SCAN quasiparticle energies with their ground state (12 atoms, 32 k-points, 349 bands, 100 eV screening cutoff): 13 min on 4 vCPUs (Intel Xeon).", "G₀W₀@r²SCAN quasiparticle energies with their ground state (12 atoms, 48 k-points, 349 bands, 100 eV screening cutoff): 14 min on 16 vCPUs (Intel Xeon).", "G₀W₀@r²SCAN quasiparticle energies without the basis correction, with their ground state (12 atoms, 48 k-points, 349 bands, 100 eV screening cutoff): 59 s on 4 vCPUs (Intel Xeon).", "G₀W₀@r²SCAN quasiparticle energies with the basis correction, with their ground state (12 atoms, 48 k-points, 257 bands, 101 eV screening cutoff): 71 s on 4 vCPUs (Intel Xeon).", "G₀W₀@r²SCAN quasiparticle energies with the basis correction and off-diagonal terms, with their ground state (12 atoms, 48 k-points, 257 bands, 101 eV screening cutoff): 86 s on 4 vCPUs (Intel Xeon).", "r²SCAN single point with band energies, 4 runs (12 atoms): from 5 s (72 k-points, bands at 20 k-points) to 13 s (300 k-points, bands at 32 k-points) on 4 vCPUs, summing to 37 s.", "r²SCAN single point with band energies (12 atoms, 300 k-points, bands at 53 k-points): 15 s on 16 vCPUs (Intel Xeon).", "r²SCAN DFPT permittivity and Born charges with their ground state (12 atoms, 90 k-points): 47 s on 16 vCPUs (Intel Xeon).", "BSE@r²SCAN singlet and triplet excitons with their ground state and RPA screening, 5 runs (12 atoms): from 58 s (4×4×4 k-mesh, 12 valence and 6 conduction bands, 106 empty bands in the screening, 50 eV screening cutoff) to 7.1 min (160 k-points, 12 valence and 6 conduction bands, 106 empty bands in the screening, 50 eV screening cutoff) on 16 vCPUs (Intel Xeon), summing to 14 min.", "BSE@G₀W₀@r²SCAN singlet exciton with its quasiparticle energies and ground state (12 atoms, 100 k-points, 12 valence and 6 conduction bands, 299 empty bands in the screening, 100 eV screening cutoff): 12 min on 16 vCPUs (AMD EPYC).", "r²SCAN+SOC single point with band energies (12 atoms, 72 k-points, with a search for the band edges over many further k-points): 6.0 min on 16 vCPUs (Intel Xeon).", "Together these used 14 vCPU-hours."]}}